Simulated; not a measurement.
{"material": "amorphous Y₂O₃", "defect": "Bi in place of Y", "method": "These results are calculated by density functional theory, in the hybrid HSE06 unless a key names another functional. The film is modelled by 6 periodic cells, with no surface, which were chosen from 12 for a low energy and a wide gap. First the learned potential PET-MAD-S 1.6 quenched them from the melt at about 600 K/ps, with springs to keep hot anions from pairing. r²SCAN then aged each by keeping whichever of over 100 local disturbances lowered it, and r²SCAN+rVV10 relaxed it to zero stress. Plain r²SCAN then relaxed its atoms once more. Each site is a random Y atom of a cell. The film only relaxes about the defect, and isn't melted or annealed with it, so an impurity that was there during growth may be bonded otherwise. Our plane-wave PAW DFT code relaxed each charge at fixed volume and spin, first in r²SCAN (500 eV) from distorted starts and from the neighbouring charges' structures, and then in HSE06 (450 eV) from the best of those, at the k-point (¼, ¼, ¼), with Γ too for the band edges. Spin–orbit coupling and zero-point motion are left out. Charged cells have Kumagai and Oba's correction, and vertical levels that of Gake et al., both in our own code, with the film's dielectric constants from perturbation theory in r²SCAN, at Γ in one to three of its cells.", "known_error": "In our tests, mostly on vacancies, H and main-group guests in oxides and nitrides, a site's thermodynamic level in HSE06 moved by 0.05 eV in VASP at the same structures (root mean square), by 0.2 in a cell four times as large, and by 0.2 with 60% more starts, which moved a mean of six sites by 0.1. Most hardly moved, and a few by 1 eV or more. Those starts moved HSE06's vertical levels by 0.4 eV, and formation energies in both HSE06 and r²SCAN by 0.2, apart from two sites in Si₃N₄. Where we compared them, HSE06's gaps of such cells lay from about 1.5 eV under measured ones (SiO₂ and AlN) to about 1 over (Nb₂O₅), so whether a level near an edge is in a real film's gap isn't settled.", "check_against_measurements": "In HSE06, eleven vertical levels in amorphous oxides were 0.9 eV from measured absorption, photoemission and detrapping energies (root mean square), which misses our bar of 0.6, though an absorption also has the attraction that these leave out. The error in a change was 1.2 eV, against 2.1 for predicting none. HSE06's thermodynamic levels in two silicate glasses failed against redox potentials in melts: under 80% of pairs were in order, and changes were worse than predicting none. A melt compensates each charge and these cells don't, and the errors follow the defect's charge, by about 1 eV for each unit.", "definitions": "A level is the Fermi level at which two relaxed charges are equal in energy, whatever barrier lies between them. A vertical level keeps the atoms of its first charge, and has no attraction between electron and hole. Each method's edges are its own highest filled and lowest empty levels of the same cell with nothing added. They can be tail states, and they and the film's own traps can lie on the miscoordinated atoms that a fast quench leaves. U is the level at which a charge gains an electron less that at which it loses one. It is given only at sites where every carrier is on or beside the defect, and the spin on the Bi changes in both steps with no bond between anions made or broken, so its mean needn't be the difference of the mean levels. A carrier counts as spread if under about half of it lies in a sphere of 15 atoms' volume. So small a cell can't hold a shallow, hydrogen-like state. A state with no unpaired electron is spin-restricted. Each method has its own state of each charge, which is the lowest that it found, except that one with a spread carrier has to be 0.7 eV lower to count, and one with a carrier trapped elsewhere 0.5 eV. Charges that weren't tried can be lower, as the film itself can trap further carriers. A bond is any contact within 0.45 Å of the covalent radii's sum that no third atom bridges at over 80°. Formation energies have the Fermi level at the method's own valence edge, and exchange atoms with rhombohedral Bi and hcp Y. They leave out what the glass itself gained, where undoing the defect shows a gain. If the Bi held all the change, its formal valence would be the charge plus 3.", "charges_tried": ["+2", "+1", "0", "−1"], "sites": 6, "levels": [{"charges": "+2/+1", "above_valence_edge_in_hse06_ev": {"mean": 1.68, "standard_deviation": 0.28, "sites": 6}, "below_conduction_edge_in_hse06_ev": {"mean": 3.52, "standard_deviation": 0.36, "sites": 6}, "above_valence_edge_by_site_in_hse06_ev": [1.61, 1.82, 1.62, 1.24, 2.1, 1.66], "above_valence_edge_in_r2scan_ev": {"mean": 0.85, "standard_deviation": 0.24, "sites": 6}}, {"charges": "+1/0", "above_valence_edge_in_hse06_ev": {"mean": 1.25, "standard_deviation": 0.3, "sites": 6}, "below_conduction_edge_in_hse06_ev": {"mean": 3.95, "standard_deviation": 0.38, "sites": 6}, "above_valence_edge_by_site_in_hse06_ev": [1.39, 1.12, 0.99, 0.92, 1.74, 1.35], "above_valence_edge_in_r2scan_ev": {"mean": 0.56, "standard_deviation": 0.33, "sites": 6}}, {"charges": "0/−1", "above_valence_edge_in_hse06_ev": {"mean": 4.0, "standard_deviation": 0.25, "sites": 6}, "below_conduction_edge_in_hse06_ev": {"mean": 1.19, "standard_deviation": 0.3, "sites": 6}, "above_valence_edge_by_site_in_hse06_ev": [3.9, 4.35, 4.01, 3.59, 4.11, 4.06], "above_valence_edge_in_r2scan_ev": {"mean": 3.23, "standard_deviation": 0.3, "sites": 6}}, {"charges": "+2/0", "above_valence_edge_in_hse06_ev": {"mean": 1.46, "standard_deviation": 0.28, "sites": 6}, "below_conduction_edge_in_hse06_ev": {"mean": 3.73, "standard_deviation": 0.36, "sites": 6}, "above_valence_edge_by_site_in_hse06_ev": [1.5, 1.47, 1.31, 1.08, 1.92, 1.51], "above_valence_edge_in_r2scan_ev": {"mean": 0.7, "standard_deviation": 0.27, "sites": 6}}], "vertical_levels": [{"from_charge": "+2", "to_charge": "+1", "above_valence_edge_in_hse06_ev": {"mean": 3.24, "standard_deviation": 0.4, "sites": 6}, "below_conduction_edge_in_hse06_ev": {"mean": 1.95, "standard_deviation": 0.41, "sites": 6}, "above_valence_edge_by_site_in_hse06_ev": [3.51, 3.48, 3.17, 2.48, 3.55, 3.27]}, {"from_charge": "+1", "to_charge": "+2", "above_valence_edge_in_hse06_ev": {"mean": 0.19, "standard_deviation": 0.29, "sites": 6}, "below_conduction_edge_in_hse06_ev": {"mean": 5.01, "standard_deviation": 0.39, "sites": 6}, "above_valence_edge_by_site_in_hse06_ev": [0.08, 0.16, 0.06, -0.11, 0.73, 0.22], "notes_on_hse06": ["At 1 of the 6 sites it lies within the valence band."]}, {"from_charge": "+1", "to_charge": "0", "above_valence_edge_in_hse06_ev": {"mean": 2.46, "standard_deviation": 0.25, "sites": 6}, "below_conduction_edge_in_hse06_ev": {"mean": 2.73, "standard_deviation": 0.35, "sites": 6}, "above_valence_edge_by_site_in_hse06_ev": [2.48, 2.26, 2.19, 2.48, 2.9, 2.48]}, {"from_charge": "0", "to_charge": "+1", "above_valence_edge_in_hse06_ev": {"mean": 0.29, "standard_deviation": 0.27, "sites": 5}, "below_conduction_edge_in_hse06_ev": {"mean": 4.92, "standard_deviation": 0.38, "sites": 5}, "above_valence_edge_by_site_in_hse06_ev": [0.35, 0.1, -0.01, null, 0.69, 0.33], "notes_on_hse06": ["At 1 of the 6 sites it lies within the valence band.", "At 1 of the 6 sites there is no value, as a carrier lay away from the defect, the orbital nearest the gap wasn't the defect's, the changed state wasn't found on it, or a calculation failed. The mean leaves such sites out."]}, {"from_charge": "0", "to_charge": "−1", "above_valence_edge_in_hse06_ev": {"mean": 5.36, "standard_deviation": 0.26, "sites": 3}, "below_conduction_edge_in_hse06_ev": {"mean": -0.18, "standard_deviation": 0.26, "sites": 3}, "above_valence_edge_by_site_in_hse06_ev": [null, null, 5.48, 5.06, null, 5.53], "notes_on_hse06": ["At 3 of the 6 sites there is no value, as a carrier lay away from the defect, the orbital nearest the gap wasn't the defect's, the changed state wasn't found on it, or a calculation failed. The mean leaves such sites out.", "At 2 of the 6 sites it lies within the conduction band."]}, {"from_charge": "−1", "to_charge": "0", "above_valence_edge_in_hse06_ev": {"mean": 2.38, "standard_deviation": 0.36, "sites": 6}, "below_conduction_edge_in_hse06_ev": {"mean": 2.81, "standard_deviation": 0.37, "sites": 6}, "above_valence_edge_by_site_in_hse06_ev": [2.2, 2.99, 2.52, 1.92, 2.23, 2.44]}], "u_by_charge_in_hse06_ev": {"+1": {"mean": -0.43, "standard_deviation": 0.2, "sites": 6}, "0": {"mean": 2.75, "standard_deviation": 0.32, "sites": 6}}, "states_in_hse06": [{"charge": "+2", "sites_where_it_is_the_lowest_of_the_charges_tried_somewhere_in_the_gap": 6, "sites_by_unpaired_electrons": {"0": 6}, "bonds_of_the_added_Bi": {"O": {"mean_number": 5.7, "mean_length_angstrom": 2.11}}, "formation_energy_in_r2scan_ev": {"mean": 4.96, "standard_deviation": 0.25, "sites": 6}}, {"charge": "+1", "sites_by_where_its_carriers_lie": {"on or beside the defect": 6}, "sites_where_it_is_the_lowest_of_the_charges_tried_somewhere_in_the_gap": 0, "sites_by_unpaired_electrons": {"1": 6}, "sites_by_element_with_most_spin": {"O": 5, "Bi": 1}, "spin_on_the_added_Bi_where_the_state_has_unpaired_electrons": {"mean": 0.18, "standard_deviation": 0.01, "sites": 6}, "bonds_of_the_added_Bi": {"O": {"mean_number": 4.8, "mean_length_angstrom": 2.2}}, "formation_energy_in_r2scan_ev": {"mean": 5.81, "standard_deviation": 0.2, "sites": 6}}, {"charge": "0", "sites_by_where_its_carriers_lie": {"on or beside the defect": 6}, "sites_where_it_is_the_lowest_of_the_charges_tried_somewhere_in_the_gap": 6, "sites_by_unpaired_electrons": {"0": 6}, "bonds_of_the_added_Bi": {"O": {"mean_number": 4.2, "mean_length_angstrom": 2.26}}, "formation_energy_in_r2scan_ev": {"mean": 6.37, "standard_deviation": 0.43, "sites": 6}}, {"charge": "−1", "sites_by_where_its_carriers_lie": {"on or beside the defect": 6}, "sites_where_it_is_the_lowest_of_the_charges_tried_somewhere_in_the_gap": 6, "sites_by_unpaired_electrons": {"1": 6}, "sites_by_element_with_most_spin": {"Bi": 6}, "spin_on_the_added_Bi_where_the_state_has_unpaired_electrons": {"mean": 0.51, "standard_deviation": 0.02, "sites": 6}, "bonds_of_the_added_Bi": {"O": {"mean_number": 3.5, "mean_length_angstrom": 2.32}, "Y": {"mean_number": 0.2, "mean_length_angstrom": 3.73}}, "formation_energy_in_r2scan_ev": {"mean": 9.6, "standard_deviation": 0.67, "sites": 6}}], "film": {"cells": 6, "atoms_in_a_cell": {"O": 63, "Y": 42}, "atoms_of_all_its_cells_by_number_of_bonds_in_r2scan": {"O": {"3": 35, "4": 296, "5": 45, "6": 2}, "Y": {"5": 39, "6": 160, "7": 53}}, "density_in_r2scan_rvv10_g_per_cm3": 5.09, "static_dielectric_constant_in_r2scan": 17.94, "electronic_dielectric_constant_in_r2scan": 3.91, "gap_in_hse06_ev": 5.2, "gap_in_r2scan_ev": 4.19, "cells_found_to_trap_one_hole_stably_with_nothing_added_in_hse06": "6 of 6", "level_of_that_hole_above_valence_edge_in_hse06_ev": {"mean": 0.88, "standard_deviation": 0.12, "sites": 6}, "cells_found_to_trap_one_electron_stably_with_nothing_added_in_hse06": "6 of 6", "level_of_that_electron_above_valence_edge_in_hse06_ev": {"mean": 4.74, "standard_deviation": 0.13, "sites": 6}}, "run_times": ["a batch of r²SCAN relaxations in our DFT code, 133 runs (105 atoms): 16 to 1,437 s each on 16 vCPUs (AMD EPYC, Intel Xeon).", "a batch of r²SCAN single points in our DFT code, 6 runs (105 atoms): 10 to 14 s each on 16 vCPUs (AMD EPYC).", "a batch of HSE06 relaxations in our DFT code, 38 runs (105 atoms): 72 to 995 s each on 16 vCPUs (AMD EPYC, Intel Xeon).", "a batch of HSE06 single points in our DFT code, 12 runs (105 atoms): 34 to 1,369 s each on 16 vCPUs (AMD EPYC)."]}